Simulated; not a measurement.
{"formula": "Y2NiCu2", "space_group": "C2/m", "property": "optical response and colour of a metal", "method": {"name": "r²SCAN", "program": "dft", "known_error": "In our tests on 21 metals, its reflectance near 633 nm missed the measured one by 4 percentage points in the median, but by 19 to 28 in copper, TiN and AuAl₂, and in an earlier test by 38 in VN."}, "notes": ["The spectrum is that of independent particles, without local fields or spin–orbit coupling. The free electrons' damping isn't calculated, but taken as 0.1 eV. The transitions between bands are smeared by 0.1 eV, and their lifetimes, which would smooth peaks and dips, are left out.", "A reflectance is a flat surface's at normal incidence, and the colour is that of its mirror reflection in daylight. They and ε are means over polarisations. The film is free-standing and has that mean ε, and the sunlight is AM1.5G. The sphere is far smaller than the wavelength, and a value for a range is a mean over photon energy.", "r²SCAN puts the filled d bands of Cu too high, so any transitions from them begin too low, in a true metal by some tenths of an eV.", "The lowest plasmon is taken as the first energy at which ε₁ rises through zero with an ε₂ under 2, or under 5 if that zero is sharp. The strongest peak of energy loss can lie far higher. Over 8 eV ε₁ often grazes zero, so the plasmon can be many eV wide, and another zero could have counted. Its energy hasn't been tested against measurement."], "values": {"unscreened_plasma_energy_of_free_electrons_eV": 3.37, "least_unscreened_plasma_energy_over_polarisations_eV": 2.92, "polarisation_of_plasmon_and_onset": "in the direction in which the crystal conducts best", "lowest_plasmon_eV": 12.75, "interband_onset_eV": null, "reflectance_percent": {"450 nm": 55, "550 nm": 58, "633 nm": 60, "650 nm": 61}, "permittivity_at_633_nm": {"ε1": -7.1, "ε2": 18}, "interband_ε2": {"0.5 eV": 81, "0.75 eV": 52, "1 eV": 37, "1.25 eV": 28, "1.5 eV": 25, "2 eV": 17, "3 eV": 9.8, "5 eV": 5.5}, "plasmonic_quality_−ε1/ε2_at_633_nm": 0.4, "colour_CIELAB": {"L*": 81, "a*": 0, "b*": 3, "C*": 3}, "sunlight_absorbed_by_an_opaque_piece_percent": 37, "daylight_through_a_10_nm_film_percent": 28, "width_of_hyperbolic_range_eV": 0.0, "absorption_of_a_small_sphere_in_water_um2_per_um3": {"400 to 700 nm": 21, "700 to 1350 nm": 5.2}, "mean_interband_ε2_from_800_to_2500_nm": 41}, "structure": {"cell": {"a": 10.053, "b": 3.933, "c": 10.734, "beta": 116.25}, "sites": [["Y", "4i", 0.0347, 0, 0.3496], ["Y", "4i", 0.1996, 0, 0.1205], ["Ni", "4i", 0.2763, 0, 0.6733], ["Cu", "4i", 0.3621, 0, 0.4318], ["Cu", "4i", 0.4873, 0, 0.1128]], "relaxed_in": "r²SCAN", "starting_structure": "a calculated one from the Alexandria database"}, "ground_state": {"method": "r²SCAN", "program": "dft", "energy_above_hull_meV_per_atom": 18, "magnetic_order": "none"}, "notes_on_the_results": {"notes": ["The free electrons' plasma energy is 3.37 eV (3.9 along b, 3.2 perpendicular to the ab plane and 2.9 along a). The plasmon is given for light polarised in the direction in which the crystal conducts best. With the transitions between bands, the lowest plasmon lies at 12.75 eV, where that polarisation's ε₁ rises through zero and ε₂, with the free electrons' part, is 0.69.", "For light polarised in the direction in which the crystal conducts best, the ε₂ of the transitions between bands is already over 1 at 0.3 eV, the lowest energy that is looked at, so no onset is given. A clear window, in which it stays under 1 just above the plasmon, is looked for only where the plasmon lies under 5 eV.", "At 633 nm, depending on the polarisation, the reflectance runs from 56 to 65%, a contrast of 9 points.", "The absorption of a small sphere of it in water has no strong, clear peak between 0.5 and 5 eV, but rises to 92 μm² per μm³ by 5 eV. The sphere's plasmon needs ε₁ near −3.5 and a small ε₂."]}, "run_times": {"this_property": ["r²SCAN single point with independent-particle optics (10 atoms, 400 k-points, 100-point k-mesh for the optics, 166 bands, k·p interpolation between the k-points): 67 s on 16 vCPUs (Intel Xeon)."]}}